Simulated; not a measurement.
{"formula": "YAl3N4", "space_group": "Cm", "property": "relaxed structure and formation energy", "method": {"name": "r²SCAN", "program": "dft", "known_error": "On compounds other than oxides and halides in our tests, it missed measured formation enthalpies by 0.06 eV per atom and volumes by 1.6% on average. Its competing phases and elements may have used one too. Put on one zero, their energies agreed within 0.13 meV per atom in nine of ten, but about one magnetic run in fifty ended in another state."}, "notes": ["A learned potential took the relaxation's first steps, and DFT finished it. No distortion of lower symmetry was looked for, except any that an order of spins or orbitals brings, so the crystal may be unstable against one.", "The hull is built from a list of measured and predicted phases of these elements, in the same method. Most of those were relaxed by a learned potential and then loosely by DFT, which in a few left the potential's cell as it was.", "In our tests the cohesive energies of 22 transition metals missed by 0.4 eV per atom on average, and a compound carries its elements' errors in proportion.", "A label such as Al1 counts that element's sites, in the structure's order.", "The formation energy is relative to hcp Y (ferromagnetic in r²SCAN, unlike the real metal; the moments lower that metal by about 40 meV per Y atom), fcc Al and N₂ molecules.", "Our list of phases has no other structure of this formula, so none was compared.", "The gap in r²SCAN is typically 20 to 30% too narrow, by our tests."], "structure": {"cell": {"a": 11.845, "b": 3.27, "c": 5.734, "beta": 118.32}, "sites": [["Y", "2a", 0, 0, 0], ["Al", "2a", 0.236, 0, 0.8851], ["Al", "2a", 0.4981, 0, 0.4855], ["Al", "2a", 0.7509, 0, 0.4139], ["N", "2a", 0.0531, 0, 0.6809], ["N", "2a", 0.3038, 0, 0.2897], ["N", "2a", 0.5733, 0, 0.2668], ["N", "2a", 0.7878, 0, 0.784]], "relaxed_in": "r²SCAN", "before_relaxation": {"source": "an ordered model of a disordered alloy, made by putting other elements into a structure from the Materials Project or the Crystallography Open Database and relaxing it with the learned potential PET-OMat", "space_group": "Cm", "cell": {"a": 11.908, "b": 3.296, "c": 5.756, "beta": 118.15}, "sites": [["Y", "2a", 0, 0, 0], ["Al", "2a", 0.2364, 0, 0.8852], ["Al", "2a", 0.4995, 0, 0.4871], ["Al", "2a", 0.7518, 0, 0.4133], ["N", "2a", 0.0534, 0, 0.6817], ["N", "2a", 0.3054, 0, 0.29], ["N", "2a", 0.5739, 0, 0.2649], ["N", "2a", 0.7882, 0, 0.7844]]}}, "values": {"formation_energy_eV_per_atom": -1.437, "energy_above_hull_meV_per_atom": 276, "cohesive_energy_eV_per_atom": 5.69, "band_gap_eV": 2.99, "gap_is_direct": false, "least_direct_gap_eV": 3.59, "density_g_per_cm3": 3.84, "volume_Å3_per_atom": 12.22, "magnetic_order": "none", "dimensions_of_bonding": 3, "is_polar": true, "nearest_neighbours_Å": {"Al–N": 1.85, "Y–N": 2.12}, "neighbours": {"Y": "4 N (2 at 2.12, 1 at 2.20 and 1 at 2.21 Å), 10 Al at 3.16 to 3.36 Å and 2 Y at 3.27 Å [YN₄ tetrahedron, angles 101 to 115°]", "Al1": "4 N (1 at 1.91, 2 at 1.93 and 1 at 2.06 Å), 2 Al at 3.12 Å and 1 Y at 3.16 Å [AlN₄ tetrahedron, angles 104 to 116°]", "Al2": "4 N (1 at 1.85, 2 at 1.91 and 1 at 2.03 Å) [AlN₄ tetrahedron, angles 105 to 117°]", "Al3": "4 N (1 at 1.86, 1 at 1.95 and 2 at 2.00 Å) [AlN₄, with angles of 97, 108, 110 and 116°]", "N1 and N4": "3 Al at 1.91 to 1.95 Å and 1 Y at 2.20 to 2.21 Å", "N2": "4 Al (2 at 2.00, 1 at 2.03 and 1 at 2.06 Å)", "N3": "2 Al at 1.85 and 1.86 Å (120° apart) and 2 Y at 2.12 Å"}, "lowest_mixture_of_other_formulas": [{"formula": "AlN", "space_group": "P6_3mc", "share_of_atoms": 0.75, "formation_energy_eV_per_atom": -1.631, "structure_is_from": "the Materials Project"}, {"formula": "YN", "space_group": "Fm-3m", "share_of_atoms": 0.25, "formation_energy_eV_per_atom": -1.959, "structure_is_from": "the Materials Project"}], "energy_above_that_mixture_meV_per_atom": 276}, "notes_on_the_results": {"notes": ["Through its 4 N, Y shares corners with 2 Y (Y–N–Y 101°) and 10 Al. Through their 4 N, Al1 and Al3 each share corners with 3 Y and 9 Al (Al–N–Al 106 to 120°). Through its 4 N, Al2 shares corners with 4 Y and 8 Al (Al–N–Al 106 to 120°).", "No moments survive from a start with parallel spins.", "The band gap is indirect, from the zone-boundary point k = (0.5, 0.5, −0.5) to Γ. The least direct gap lies at Γ. Here k is in the reciprocal axes of the conventional cell."]}, "run_times": {"relaxation_and_ground_state": ["The learned potential PET-MAD, first guess at the structure, which DFT may not use (8 atoms): 13 s on 4 vCPUs (Intel Xeon).", "r²SCAN single point, 2 runs (8 atoms): 7 s (384 k-points) and 21 s (96 k-points, spin-polarised) on 4 vCPUs (AMD EPYC).", "r²SCAN relaxation (8 atoms, 96 k-points, 5 steps): 7 s on 4 vCPUs (AMD EPYC 9R45).", "r²SCAN single point with band energies, 2 runs (8 atoms, 96 k-points): 4 s (bands at 21 k-points) and 8 s (bands at 146 k-points) on 4 vCPUs (AMD EPYC 9R45).", "Together these used 4.0 vCPU-minutes."]}}